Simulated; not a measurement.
{"formula": "AgTa(PO4)2", "space_group": "C2/m", "property": "core-level shift in X-ray photoemission", "of": {"line": "Ag 3d", "reference": "silver, in space group 225"}, "method": {"name": "r²SCAN without spin–orbit coupling, with a core electron taken out of one atom in a supercell of 48 atoms, and the valence electrons relaxed (ΔSCF). Our own script subtracts the reference crystal's result", "program": "VASP 6.6.1, with our DFT code and pydefect 0.10.1 for a charged supercell's images", "known_error": "In our tests on 16 lines of oxides with a gap, 11 shifts were 0.4 to 1.5 eV above the measured ones, by 1.1 on average, and the others, which were Ti's and those of the narrow-gap Bi₂O₂Se, were up to 0.8 below them."}, "notes": ["The hole leaves the supercell charged. The screening part includes a correction of +0.76 eV for its periodic images, with the electrons' permittivity of 2.9 to 3.2 that our DFT code gives in r²SCAN.", "Counted from the valence band's top, as the known error's measurements of such crystals are too, a shift tells as much of that top as of the atom's charge. Counted from the Fermi level, as most spectra are, the line would lie higher by up to that top's real distance from the conduction band. The top is r²SCAN's, whose error differs between kinds of state, so a small shift between two crystals with unlike tops may be the functional's.", "A positive shift is a higher binding energy than the reference's. The initial-state part is from the level's depth in the ground state, and the screening part is positive where the hole is screened less well than in the reference. Satellites, vibrations and surfaces are left out.", "The level's depth is from the crystal's own cell, and the screening part from two runs of the supercell with the same settings, with the hole and without. There the hole's atom is a species of its own, and the others may have softer PAW files.", "The reference was calculated at its measured structure.", "The remaining notes are on the crystal's structure and ground state.", "r²SCAN puts Cu's and Ag's filled d levels too high, so such a compound's gap is typically 0.8 to 1.5 eV too narrow, and can close.", "With spin–orbit coupling a gap in r²SCAN is usually too narrow, so it needn't be nearer the real one than the gap without."], "values": {"binding_energy_from_the_valence_band_top_eV": 366.99, "binding_energy_shift_eV": -1.31, "initial_state_part_eV": -3.55, "screening_part_eV": 2.24, "counted_from": "the valence band's top", "reference_counted_from": "the Fermi level"}, "structure": {"cell": {"a": 8.653, "b": 5.262, "c": 8.106, "beta": 99.32}, "sites": [["Ag", "2a", 0, 0, 0], ["Ta", "2c", 0, 0, 0.5], ["P", "4i", 0.3159, 0, 0.2907], ["O", "4i", 0.1984, 0, 0.417], ["O", "4i", 0.239, 0, 0.1135], ["O", "8j", 0.0778, 0.2643, 0.6653]], "relaxed_in": "r²SCAN", "starting_structure": "a calculated one from the Alexandria database"}, "ground_state": {"method": "r²SCAN", "program": "our DFT code", "energy_above_hull_meV_per_atom": 13, "magnetic_order": "none"}, "run_times": {"this_property": ["Our DFT code, r²SCAN DFPT permittivity and Born charges with their ground state (12 atoms, 108 k-points, further k-points of its own for the field's response): 15 s on 16 vCPUs (AMD EPYC).", "pydefect, image-charge correction: 2 s on 4 vCPUs (AMD EPYC).", "Its runs, timed or not, include those on its reference."]}}